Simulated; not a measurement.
{"formula": "Ag2Cu2TeO6", "space_group": "C2/m", "property": "infrared spectrum", "method": {"name": "r²SCAN, from the harmonic vibrations at Γ and the Born charges, with those charges from Berry phases, and with the electronic permittivity in HSE06", "program": "dft", "known_error": "In our tests of r²SCAN on 200 measured infrared and Raman lines of 41 crystals, half of the frequencies were within 1.6% and nine in ten within 7%, soft ones worst, but no intensity was compared with a measurement; none of those tests was on a magnet."}, "notes": ["In our tests HSE06's electronic permittivity was 5% below the measured one in MnO, and 7 to 25% below PBEsol+U's in four oxides.", "By symmetry, the optical modes are 7Ag + 8Bg, seen in Raman spectra alone; and 6Au + 9Bu, seen in infrared spectra alone.", "Only a few kinds of bond are examined in naming a mode's motion, so it may also stretch others.", "The magnetic order has less symmetry than the atoms, and the modes are averaged over its domains, so any splitting that it causes is left out.", "The lines are at their harmonic, transverse frequencies. Stability away from Γ wasn't calculated. Intensities are areas, averaged over directions and for a mole of the formula as it's written. A relative one has the largest as 100, and is null where symmetry forbids the line. Brackets give the direction of the field that is absorbed. Only the main shares of the kinetic energy are given.", "The values leave out spin–orbit coupling.", "The remaining notes are on the crystal's structure and ground state.", "r²SCAN binds monovalent Cu in oxides too weakly against divalent Cu and the metal, by about 0.1 eV for each Cu atom in our test against measurement. So it makes Cu₂O unstable against CuO and Cu, though the real one is stable.", "r²SCAN can choose the wrong magnetic order, or give one to a crystal that really has none."], "caution": "The crystal's structure or ground state is in some doubt; see the notes after the results.", "structure": {"cell": {"a": 5.617, "b": 8.763, "c": 6.17, "beta": 83.73}, "sites": [["Ag", "4g", 0, 0.1716, 0], ["Cu", "4h", 0, 0.336, 0.5], ["Te", "2c", 0, 0, 0.5], ["O", "4i", 0.2973, 0, 0.6391], ["O", "8j", 0.1319, 0.1645, 0.3132]], "relaxed_in": "r²SCAN", "starting_structure": "a calculated one, made by putting other elements into a structure from the Materials Project or the Crystallography Open Database and relaxing it with the learned potential PET-OMat"}, "values": {"infrared_active_lines": 15, "strongest_line_cm-1": 419, "its_intensity_km_per_mol": 1526, "total_intensity_km_per_mol": 5094, "highest_polar_longitudinal_frequency_cm-1": 660, "lines": [{"frequency_cm-1": 44, "symmetry": "Bu (⊥ b)", "relative_intensity": 0, "raman_active": false, "kinetic_energy": "Ag 61%, Cu 17%, Te 15%"}, {"frequency_cm-1": 57, "symmetry": "Bg", "relative_intensity": null, "raman_active": true, "kinetic_energy": "Ag 100%"}, {"frequency_cm-1": 64, "symmetry": "Au (∥ b)", "relative_intensity": 0, "raman_active": false, "kinetic_energy": "Ag 62%, Cu 16%"}, {"frequency_cm-1": 81, "symmetry": "Ag", "relative_intensity": null, "raman_active": true, "kinetic_energy": "Ag 100%"}, {"frequency_cm-1": 94, "symmetry": "Bg", "relative_intensity": null, "raman_active": true, "kinetic_energy": "Cu 74%, Ag 21%"}, {"frequency_cm-1": 110, "symmetry": "Bu (⊥ b)", "relative_intensity": 9, "raman_active": false, "kinetic_energy": "Cu 68%"}, {"frequency_cm-1": 136, "symmetry": "Bg", "relative_intensity": null, "raman_active": true, "kinetic_energy": "Ag 57%, Cu 32%"}, {"frequency_cm-1": 158, "symmetry": "Bg", "relative_intensity": null, "raman_active": true, "kinetic_energy": "Cu 63%, O 30%"}, {"frequency_cm-1": 208, "symmetry": "Bu (⊥ b)", "relative_intensity": 8, "raman_active": false, "kinetic_energy": "Te 47%, Ag 34%"}, {"frequency_cm-1": 236, "symmetry": "Bu (⊥ b)", "relative_intensity": 5, "raman_active": false, "kinetic_energy": "Cu 45%, Te 33%, O 16%"}, {"frequency_cm-1": 260, "symmetry": "Ag", "relative_intensity": null, "raman_active": true, "kinetic_energy": "Cu 67%, O 33%"}, {"frequency_cm-1": 293, "symmetry": "Ag", "relative_intensity": null, "raman_active": true, "kinetic_energy": "O 77%, Cu 23%"}, {"frequency_cm-1": 293, "symmetry": "Au (∥ b)", "relative_intensity": 1, "raman_active": false, "kinetic_energy": "Cu 44%, Te 39%, O 17%"}, {"frequency_cm-1": 339, "symmetry": "Bg", "relative_intensity": null, "raman_active": true, "kinetic_energy": "O 88%", "motion": "stretches Cu–O"}, {"frequency_cm-1": 346, "symmetry": "Bu (⊥ b)", "relative_intensity": 2, "raman_active": false, "kinetic_energy": "O 95%", "motion": "stretches Cu–O"}, {"frequency_cm-1": 351, "symmetry": "Au (∥ b)", "relative_intensity": 0, "raman_active": false, "kinetic_energy": "O 89%"}, {"frequency_cm-1": 357, "symmetry": "Bg", "relative_intensity": null, "raman_active": true, "kinetic_energy": "O 72%, Cu 22%", "motion": "stretches Cu–O"}, {"frequency_cm-1": 385, "symmetry": "Bu (⊥ b)", "relative_intensity": 69, "raman_active": false, "kinetic_energy": "O 67%, Te 19%"}, {"frequency_cm-1": 419, "symmetry": "Au (∥ b)", "relative_intensity": 100, "raman_active": false, "kinetic_energy": "O 80%", "motion": "stretches Cu–O"}, {"frequency_cm-1": 453, "symmetry": "Ag", "relative_intensity": null, "raman_active": true, "kinetic_energy": "O 93%", "motion": "stretches Cu–O"}, {"frequency_cm-1": 474, "symmetry": "Au (∥ b)", "relative_intensity": 22, "raman_active": false, "kinetic_energy": "O 96%", "motion": "stretches Cu–O"}, {"frequency_cm-1": 478, "symmetry": "Bu (⊥ b)", "relative_intensity": 26, "raman_active": false, "kinetic_energy": "O 81%", "motion": "stretches Cu–O"}, {"frequency_cm-1": 494, "symmetry": "Ag", "relative_intensity": null, "raman_active": true, "kinetic_energy": "O 97%", "motion": "stretches Cu–O"}, {"frequency_cm-1": 509, "symmetry": "Bg", "relative_intensity": null, "raman_active": true, "kinetic_energy": "O 96%", "motion": "stretches Cu–O"}, {"frequency_cm-1": 550, "symmetry": "Bu (⊥ b)", "relative_intensity": 30, "raman_active": false, "kinetic_energy": "O 90%", "motion": "stretches Te–O"}, {"frequency_cm-1": 575, "symmetry": "Ag", "relative_intensity": null, "raman_active": true, "kinetic_energy": "O 100%", "motion": "stretches Te–O and Cu–O"}, {"frequency_cm-1": 577, "symmetry": "Bg", "relative_intensity": null, "raman_active": true, "kinetic_energy": "O 98%", "motion": "stretches Te–O"}, {"frequency_cm-1": 601, "symmetry": "Bu (⊥ b)", "relative_intensity": 45, "raman_active": false, "kinetic_energy": "O 87%", "motion": "stretches Te–O"}, {"frequency_cm-1": 628, "symmetry": "Au (∥ b)", "relative_intensity": 15, "raman_active": false, "kinetic_energy": "O 92%", "motion": "stretches Te–O"}, {"frequency_cm-1": 645, "symmetry": "Ag", "relative_intensity": null, "raman_active": true, "kinetic_energy": "O 100%", "motion": "stretches Te–O"}]}, "ground_state": {"method": "r²SCAN", "program": "dft", "energy_above_hull_meV_per_atom": 11, "magnetic_order": "antiferromagnetic"}, "notes_on_the_results": {"notes": ["The Born charges, as means over directions and each element's atoms, are 1.13 for Ag, 1.98 for Cu, 4.90 for Te and −1.85 for O. A line's dipole needn't follow from the mean Born charges, since their principal values run from 0.73 to 1.85 for Ag, from 1.08 to 2.77 for Cu, from 3.48 to 5.72 for Te and from −2.63 to −1.09 for O.", "The remaining notes are on the crystal's structure and ground state.", "Without a U, the gap in r²SCAN of a compound with moments on an open d shell can be several times too narrow."]}, "run_times": {"this_property": ["r²SCAN finite-difference Γ-point phonons with their ground state (22 atoms, 72 k-points, spin-polarised): 11 min on 16 vCPUs (AMD EPYC).", "r²SCAN single point with Berry-phase polarisation, 34 runs (22 atoms, 175 k-points, spin-polarised): 30 s to 1.8 min each on 16 vCPUs (AMD EPYC), summing to 47 min.", "HSE06 single point (22 atoms, 36 k-points, spin-polarised): 60 s on 16 vCPUs (AMD EPYC).", "HSE06 DFPT permittivity and Born charges with their ground state (22 atoms, 36 k-points, further k-points of its own for the field's response, spin-polarised): 13 min on 32 vCPUs (AMD EPYC).", "Together these used 23 vCPU-hours."]}}